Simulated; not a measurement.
{"formula": "Ni5Ir", "space_group": "P-62m", "property": "relaxed structure and formation energy", "method": {"name": "r²SCAN", "program": "dft", "known_error": "On magnetic metals in our tests, it missed measured formation enthalpies by 0.08 eV per atom and volumes by 2% on average. Its competing phases and elements may have used one too. Put on one zero, their energies agreed within 0.13 meV per atom in nine of ten, but about one magnetic run in fifty ended in another state."}, "notes": ["A learned potential took the relaxation's first steps, and DFT finished it. No distortion of lower symmetry was looked for, except any that an order of spins or orbitals brings, so the crystal may be unstable against one.", "The values with spin–orbit coupling rest on a further run, with no atom moved and the spins started along c. All the others leave it out.", "The hull is built from a list of measured and predicted phases of these elements, in the same method. Most of those were relaxed by a learned potential and then loosely by DFT, which in a few left the potential's cell as it was.", "In our tests the cohesive energies of 22 transition metals missed by 0.4 eV per atom on average, and a compound carries its elements' errors in proportion.", "The states at the Fermi level are averaged over about 0.1 eV.", "A label such as Ni1 counts that element's sites, in the structure's order.", "The formation energy is relative to ferromagnetic fcc Ni and fcc Ir.", "The magnetic orders were compared without spin–orbit coupling, which is strong on Ir, and can change which is lowest.", "r²SCAN can give a metal moments that are too large, or that the real one lacks, and can choose the wrong order."], "structure": {"cell": {"a": 4.356, "c": 4.116}, "sites": [["Ni", "2c", "1/3", "2/3", 0], ["Ni", "3g", 0.3398, 0, 0.5], ["Ir", "1a", 0, 0, 0]], "relaxed_in": "r²SCAN", "before_relaxation": {"source": "a calculated one from the Alexandria database", "space_group": "P-62m", "cell": {"a": 4.4, "c": 4.164}, "sites": [["Ni", "2c", "1/3", "2/3", 0], ["Ni", "3g", 0.3358, 0, 0.5], ["Ir", "1a", 0, 0, 0]]}}, "values": {"formation_energy_eV_per_atom": 0.02, "energy_above_hull_meV_per_atom": 27, "cohesive_energy_eV_per_atom": 5.04, "band_gap_eV": 0.0, "states_at_fermi_level_per_eV_per_atom": 1.16, "unenhanced_sommerfeld_coefficient_mJ_per_K2_per_mol_of_atoms": 2.74, "density_g_per_cm3": 11.93, "volume_Å3_per_atom": 11.27, "magnetic_order": "ferromagnetic", "kind_of_order_is_decided_in_this_method": true, "net_moment_μB_per_formula_unit": 4.63, "formation_energy_with_spin_orbit_eV_per_atom": 0.017, "band_gap_with_spin_orbit_eV": 0.0, "states_at_fermi_level_with_spin_orbit_per_eV_per_atom": 1.21, "dimensions_of_bonding": 3, "is_polar": false, "nearest_neighbours_Å": {"Ni–Ni": 2.49, "Ni–Ir": 2.51}, "neighbours": {"Ni1": "9 Ni at 2.51 Å and 3 Ir at 2.51 Å [anticuboctahedron]", "Ni2": "10 Ni (4 at 2.49, 4 at 2.51 and 2 at 2.56 Å) and 2 Ir at 2.53 Å [anticuboctahedron]", "Ir": "12 Ni (6 at 2.51 and 6 at 2.53 Å) [anticuboctahedron]"}, "lowest_mixture_of_other_formulas": [{"formula": "Ni", "share_of_atoms": 0.667}, {"formula": "NiIr", "space_group": "I4_1/amd", "share_of_atoms": 0.333, "formation_energy_eV_per_atom": -0.021, "structure_is_from": "Alexandria"}], "energy_above_that_mixture_meV_per_atom": 27}, "notes_on_the_results": {"notes": ["Another structure of this formula, one from Alexandria in space group C2/m, lies 13 meV per atom below the crystal. That structure has a formation energy of 0.008 eV per atom and 11.3 Å³ per atom, and is listed with 6 atoms in its primitive cell. On its own mesh of k-points, that structure's gap is zero in r²SCAN."]}, "run_times": {"relaxation_and_ground_state": ["The learned potential PET-OMat, first guess at the structure, which DFT may not use (6 atoms): 9 s on 4 vCPUs (AMD EPYC).", "r²SCAN single point, 8 runs: from 8 s (6 atoms, 810 k-points, light settings) to 42 s (12 atoms, 405 k-points, spin-polarised, light settings) on 4 vCPUs (AMD EPYC), summing to 3.3 min.", "r²SCAN single point, 2 runs (12 atoms, 500 k-points, spin-polarised, light settings): 20 to 23 s each on 16 vCPUs (AMD EPYC).", "r²SCAN relaxation, 3 runs (spin-polarised): from 13 s (6 atoms, 9×9×9 k-mesh, 6 steps) to 44 s (12 atoms, 405 k-points, 7 steps) on 16 vCPUs (AMD EPYC), summing to 75 s.", "r²SCAN single point, 4 runs (6 atoms, 810 k-points, spin-polarised, light settings): 38 s to 1.7 min each on 4 vCPUs (AMD EPYC), summing to 4.5 min.", "r²SCAN single point, 2 runs (12 atoms, spin-polarised): 76 s (500 k-points, light settings) and 79 s (864 k-points) on 16 vCPUs (AMD EPYC).", "r²SCAN single point (24 atoms, 360 k-points, spin-polarised, light settings): 7.7 min on 32 vCPUs (AMD EPYC).", "r²SCAN single point, with its SCF unconverged (24 atoms, 360 k-points, spin-polarised, light settings): 9.4 min on 16 vCPUs (AMD EPYC).", "r²SCAN single point with band energies (6 atoms, 12×12×12 k-mesh, bands at 255 k-points, spin-polarised): 21 s on 16 vCPUs (AMD EPYC).", "r²SCAN single point with density of states (6 atoms, 7×7×7 k-mesh, 14×14×14 k-mesh for the density of states, spin-polarised): 34 s on 4 vCPUs (AMD EPYC).", "r²SCAN+SOC single point with density of states (6 atoms, 7×7×7 k-mesh, 14×14×14 k-mesh for the density of states): 74 s on 16 vCPUs (AMD EPYC).", "Together these used 8.8 vCPU-hours."]}}